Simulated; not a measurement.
{"formula": "EuMg2Sb2", "space_group": "P-3m1", "property": "the band gap in LAK, TASK, mTASK or HLE17, semilocal stand-ins for a hybrid", "method": {"name": "a meta-GGA made for gaps, starting from the crystal as relaxed in r²SCAN+rVV10", "program": "VASP 6.6.1", "settings": {"functional": "HLE17"}, "in_general": "Each meta-GGA is self-consistent on the ground state's structure and magnetic order, without spin–orbit coupling. Against measured gaps, our mean signed errors for s–p semiconductors and for insulators over 4.5 eV were: TASK +0.1 and −0.5 eV, mTASK +0.4 and +0.5, LAK −0.2 and −2.4, HLE17 −0.3 and −1.7, and r²SCAN −0.6 and −2.5. All were low for oxides with empty d shells, and TASK averaged −0.7 in oxides and fluorides. VASP gives the levels, and our own scripts find the band edges. Any check in GPAW calls Libxc through a wrapper of our own for LAK and HLE17, and makes some of its PAW files afresh."}, "values": {"band_gap_in_HLE17_in_eV": null, "excess_of_the_least_direct_gap_over_the_band_gap_in_HLE17_in_eV": null}, "structure": {"cell": {"a": 4.684, "c": 7.655}, "sites": [["Eu", "1a", 0, 0, 0], ["Mg", "2d", "1/3", "2/3", 0.3695], ["Sb", "2d", "1/3", "2/3", 0.7487]], "relaxed_in": "r²SCAN+rVV10", "starting_structure": "a measured one from the Crystallography Open Database"}, "notes_on_the_results": {"notes": ["Band gap in HLE17, by VASP, on the structure and in the magnetic order that r²SCAN+rVV10 gave: not settled, since the electrons did not reach self-consistency."]}, "run_times": {"this_calculation": ["VASP, HLE17 ground state and band-edge search, including its r²SCAN start, with its SCF unconverged (10 atoms, 72 k-points, spin-polarised): 41 min on 16 vCPUs (AMD EPYC)."]}}